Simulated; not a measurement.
{"formula": "K2ZrOsO6", "space_group": "Fm-3m", "property": "relaxed structure and formation energy", "method": {"name": "r²SCAN", "program": "dft", "known_error": "On oxides and halides in our tests, it missed measured formation enthalpies by 0.07 eV per atom and volumes by 1% on average. Its competing phases and elements may have used any of our builds. Put on one zero, their energies agreed within 0.13 meV per atom in nine of ten, but about one magnetic run in fifty ended in another state."}, "notes": ["A learned potential took the relaxation's first steps, and DFT finished it. No distortion of lower symmetry was looked for, except any that an order of spins or orbitals brings, so the crystal may be unstable against one.", "The values with spin–orbit coupling rest on a further run, with no atom moved and the spins started along c. All the others leave it out.", "The hull is built from a list of measured and predicted phases of these elements, in the same method. Most of those were relaxed by a learned potential and then loosely by DFT, which in a few left the potential's cell as it was.", "In our tests the cohesive energies of 22 transition metals missed by 0.4 eV per atom on average, and a compound carries its elements' errors in proportion.", "The states at the Fermi level are averaged over about 0.1 eV.", "The formation energy is relative to bcc K, ω-Zr (lower in r²SCAN than its usual form), hcp Os and O₂ molecules.", "Our list of phases has no other structure of this formula, so none was compared.", "Without a U, r²SCAN can turn an insulating oxide or halide with moments into a metal.", "The magnetic orders were compared without spin–orbit coupling, which is strong on Os, and can change which is lowest.", "r²SCAN can give a metal moments that are too large, or that the real one lacks, and can choose the wrong order."], "values": {"formation_energy_eV_per_atom": -2.229, "energy_above_hull_meV_per_atom": 0, "cohesive_energy_eV_per_atom": 5.48, "band_gap_eV": 0.0, "states_at_fermi_level_per_eV_per_atom": 0.32, "unenhanced_sommerfeld_coefficient_mJ_per_K2_per_mol_of_atoms": 0.75, "density_g_per_cm3": 5.88, "volume_Å3_per_atom": 12.87, "magnetic_order": "antiferromagnetic", "kind_of_order_is_decided_in_this_method": true, "net_moment_μB_per_formula_unit": 0.0, "formation_energy_with_spin_orbit_eV_per_atom": -2.234, "band_gap_with_spin_orbit_eV": 0.0, "states_at_fermi_level_with_spin_orbit_per_eV_per_atom": 0.31, "dimensions_of_bonding": 3, "is_polar": false, "nearest_neighbours_Å": {"Os–O": 1.91, "Zr–O": 2.09, "K–O": 2.83}, "neighbours": {"K": "12 O at 2.83 Å [KO₁₂ cuboctahedron]", "Zr": "6 O at 2.09 Å [ZrO₆ octahedron]", "Os": "6 O at 1.91 Å [OsO₆ octahedron]", "O": "1 Os at 1.91 Å, 1 Zr at 2.09 Å (Os–O–Zr 180°) and 4 K at 2.83 Å"}, "shortest_distances_of_other_pairs_Å": {"K–Zr": 3.47, "K–Os": 3.47}, "lowest_mixture_of_other_formulas": [{"formula": "K2OsO4", "space_group": "Amm2", "share_of_atoms": 0.7, "formation_energy_eV_per_atom": -1.574, "structure_is_from": "our own calculations"}, {"formula": "ZrO2", "space_group": "P2_1/c", "share_of_atoms": 0.3, "formation_energy_eV_per_atom": -3.742, "structure_is_from": "the Materials Project"}], "energy_above_that_mixture_meV_per_atom": -5}, "structure": {"cell": {"a": 8.014}, "sites": [["K", "8c", 0.25, 0.25, 0.25], ["Zr", "4a", 0, 0, 0], ["Os", "4b", 0.5, 0.5, 0.5], ["O", "24e", 0.2612, 0, 0]], "relaxed_in": "r²SCAN", "before_relaxation": {"source": "a calculated one from the Alexandria database", "space_group": "Fm-3m", "cell": {"a": 8.109}, "sites": [["K", "8c", 0.25, 0.25, 0.25], ["Zr", "4a", 0, 0, 0], ["Os", "4b", 0.5, 0.5, 0.5], ["O", "24e", 0.2614, 0, 0]]}}, "notes_on_the_results": {"notes": ["Through its 6 O, Zr shares corners with 6 Os. Through its 6 O, Os shares corners with 6 Zr. That count leaves out K.", "The relaxed crystal is itself among the listed phases, one from Alexandria."]}, "run_times": {"relaxation_and_ground_state": ["The learned potential PET-MAD, first guess at the structure, which DFT may not use (10 atoms): 14 s on 4 vCPUs (AMD EPYC).", "r²SCAN single point, 23 runs: from 8 s (10 atoms, 6×6×6 k-mesh, light settings) to 31 s (20 atoms, 108 k-points, spin-polarised, light settings) on 4 vCPUs (Intel Xeon), summing to 5.2 min.", "r²SCAN single point, 3 runs (20 atoms, spin-polarised): from 13 s (108 k-points, light settings) to 29 s (392 k-points) on 16 vCPUs (Intel Xeon), summing to 62 s.", "r²SCAN relaxation, 3 runs (spin-polarised, 5 steps): from 12 s (10 atoms, 7×7×7 k-mesh) to 18 s (20 atoms, 196 k-points) on 16 vCPUs (Intel Xeon), summing to 44 s.", "r²SCAN single point with band energies (20 atoms, 392 k-points, bands at 98 k-points, spin-polarised): 38 s on 16 vCPUs (Intel Xeon).", "r²SCAN single point with density of states (20 atoms, 108 k-points, 864-point k-mesh for the density of states, spin-polarised): 50 s on 16 vCPUs (Intel Xeon).", "r²SCAN+SOC single point with density of states (20 atoms, 108 k-points, 864-point k-mesh for the density of states): 3.7 min on 16 vCPUs (Intel Xeon).", "Together these used 2.2 vCPU-hours."]}}